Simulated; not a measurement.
{"formula": "CaMg4Au", "space_group": "Pmma", "property": "surface energy and work function", "of": {"face": "(1 0 0)", "terminations": ["Mg, with Mg at 0.56 Å and CaMgAu at 2.21 Å beneath it as cut", "Mg, with CaMgAu at 1.64 Å beneath it as cut"]}, "method": {"name": "r²SCAN on a slab", "program": "dft", "known_error": "In our r²SCAN tests, work functions were 0.2 eV too low on average and up to 0.7 (37 faces of 16 crystals), and five elements' mean surface energies within 21% of measurement; compounds' are untested."}, "notes": ["The surface stress is rough: in our test on one face of a metal, it went from 0.8 to 1.9 N/m with the mesh and the thickness.", "The cut breaks 21.4 Mg–Mg (3.10 to 3.38 Å), 15.3 Ca–Mg (3.58 to 3.78 Å) and 3.1 Mg–Au (2.69 Å) bonds per nm², for the two new faces together.", "The slab's two sides differ, so its energy and stress are their means, and any pair of numbers is in the order of the terminations.", "The slab is bare and stoichiometric. A learned potential (PET-OMat) chose its cut and starting positions, from which r²SCAN relaxed it, with its middle held. A reconstruction may have been missed, and no other thickness was tried.", "The values leave out spin–orbit coupling."], "values": {"mean_surface_energy_J_per_m2": 0.86, "work_function_eV": [3.28, 3.35], "mean_tensile_surface_stress_averaged_over_directions_N_per_m": 0.4, "outer_atoms_move_out_from_slab_middle_A": [{"Mg": -0.08}, {"Mg": -0.15}]}, "structure": {"cell": {"a": 8.827, "b": 4.288, "c": 7.635}, "sites": [["Ca", "2e", 0.25, 0, 0.4021], ["Mg", "2a", 0, 0, 0], ["Mg", "2f", 0.25, 0.5, 0.0477], ["Mg", "4j", 0.0636, 0.5, 0.6984], ["Au", "2e", 0.25, 0, 0.7986]], "relaxed_in": "r²SCAN", "starting_structure": "a calculated one from the Alexandria database", "slab": {"atoms": 24, "thickness_A": 17.7, "surface_cell": {"a": 4.29, "b": 7.63, "gamma": 90.0}}}, "ground_state": {"method": "r²SCAN", "program": "dft", "energy_above_hull_meV_per_atom": 14, "magnetic_order": "none"}, "notes_on_the_results": {"notes": ["Another cut of this face gives 0.86 J/m².", "Another cut of this face gives 0.89 J/m², as the mean of its two sides."]}, "run_times": {"this_property": ["The learned potential PET-OMat, first guess at the structure, which DFT may not use (12 atoms): 8 s on 4 vCPUs (AMD EPYC).", "The learned potential PET-OMat, screening and relaxations of candidate slabs, 3 runs (at most 112 atoms): from 44 s (1 face) to 4.6 min (13 faces) on 16 vCPUs, summing to 6.1 min.", "r²SCAN relaxation in a fixed cell, 6 runs (cell with vacuum, 4 steps): from 22 s (24 atoms, 45 k-points) to 79 s (48 atoms, 18 k-points) on 16 vCPUs, summing to 3.7 min.", "r²SCAN single point, 11 runs: from 12 s (12 atoms, 819 k-points) to 73 s (48 atoms, 52 k-points, cell with vacuum) on 16 vCPUs, summing to 6.3 min.", "Together these used 4.3 vCPU-hours.", "These runs were for 6 cuts of its faces together."]}}